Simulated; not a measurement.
{"formula": "LaSc2MgPd4", "space_group": "R-3m", "property": "optical response and colour of a metal", "method": {"name": "r²SCAN", "program": "dft", "known_error": "In our tests on 21 metals, its reflectance near 633 nm missed the measured one by 4 percentage points in the median, but by 19 to 28 in copper, TiN and AuAl₂, and in an earlier test by 38 in VN."}, "notes": ["The spectrum is that of independent particles, without local fields or spin–orbit coupling. The free electrons' damping isn't calculated, but taken as 0.1 eV. The transitions between bands are smeared by 0.1 eV, and their lifetimes, which would smooth peaks and dips, are left out.", "A reflectance is a flat surface's at normal incidence, and the colour is that of its mirror reflection in daylight. They and ε are means over polarisations. The film is free-standing and has that mean ε, and the sunlight is AM1.5G. The sphere is far smaller than the wavelength, and a value for a range is a mean over photon energy.", "r²SCAN misplaces the f levels of La, so the transitions from or to them are unreliable.", "The lowest plasmon is taken as the first energy at which ε₁ rises through zero with an ε₂ under 2, or under 5 if that zero is sharp. The strongest peak of energy loss can lie far higher. Over 8 eV ε₁ often grazes zero, so the plasmon can be many eV wide, and another zero could have counted. Its energy hasn't been tested against measurement."], "structure": {"cell": {"a": 4.561, "c": 26.408}, "sites": [["La", "3a", 0, 0, 0], ["Sc", "6c", 0, 0, 0.2363], ["Mg", "3b", 0, 0, 0.5], ["Pd", "6c", 0, 0, 0.1305], ["Pd", "6c", 0, 0, 0.3993]], "relaxed_in": "r²SCAN", "starting_structure": "a calculated one from the Alexandria database"}, "values": {"unscreened_plasma_energy_of_free_electrons_eV": 3.35, "least_unscreened_plasma_energy_over_polarisations_eV": 2.74, "polarisation_of_plasmon_and_onset": "across c", "lowest_plasmon_eV": 10.42, "interband_onset_eV": null, "reflectance_percent": {"450 nm": 43, "550 nm": 44, "633 nm": 63, "650 nm": 66}, "permittivity_at_633_nm": {"ε1": -7.4, "ε2": 7.8}, "interband_ε2": {"0.5 eV": 92, "0.75 eV": 64, "1 eV": 59, "1.25 eV": 37, "1.5 eV": 17, "2 eV": 7.3, "3 eV": 8.5, "5 eV": 8.3}, "plasmonic_quality_−ε1/ε2_at_633_nm": 0.95, "colour_CIELAB": {"L*": 74, "a*": 8, "b*": 4, "C*": 9}, "sunlight_absorbed_by_an_opaque_piece_percent": 36, "daylight_through_a_10_nm_film_percent": 43, "width_of_hyperbolic_range_eV": 0.0, "absorption_of_a_small_sphere_in_water_um2_per_um3": {"400 to 700 nm": 26, "700 to 1350 nm": 4.2}, "mean_interband_ε2_from_800_to_2500_nm": 51}, "ground_state": {"method": "r²SCAN", "program": "dft", "energy_above_hull_meV_per_atom": 58, "magnetic_order": "none"}, "notes_on_the_results": {"notes": ["The free electrons' plasma energy is 3.35 eV (3.6 across c and 2.7 along c). The plasmon is given for light polarised across c, where the crystal conducts best. That polarisation's ε₁ first rises through zero at 2.22 eV, but with an ε₂ of 8.5 that is too damped to count as a plasmon. The lowest zero that is sharp, or has little loss, is the plasmon at 10.42 eV.", "Up to 8 eV, the mean ε₂ of the transitions between bands has local peaks of 11 at 2.4 eV and 9.8 at 3.8 eV. For light polarised across c, the ε₂ of the transitions between bands is already over 1 at 0.3 eV, the lowest energy that is looked at, so no onset is given. A clear window, in which it stays under 1 just above the plasmon, is looked for only where the plasmon lies under 5 eV.", "At 633 nm, by axis, ε is −5.9 + 7.4i across c and −11 + 8.5i along c. Depending on the polarisation, it reflects 59% across c and 71% along c, a contrast of 12 points.", "Between 0.5 and 5 eV, a small sphere of it in water absorbs with its most prominent peak at 3.28 eV, where its cross-section for each volume is 38 μm² per μm³ and ε is −1.2 + 6.5i for the polarisation that absorbs most. By 5 eV that cross-section has risen further, to 54. The sphere's plasmon needs ε₁ near −3.5 and a small ε₂.", "From 2.75 eV to 3.42 eV, ε₁ is negative for one polarisation and positive for another, and that is the widest of several such stretches. But to count as hyperbolic it has to be larger in size than ε₂ in both, and no such range is 0.05 eV wide. Within that stretch it comes nearest at 3.30 eV, where ε is 1.1 + 7.7i across c and −1.0 + 6.5i along c."]}, "run_times": {"this_property": ["r²SCAN single point with independent-particle optics (8 atoms, 400 k-points, 147 bands, k·p interpolation between the k-points): 62 s on 4 vCPUs (AMD EPYC)."]}}